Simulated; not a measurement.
{"formula": "Sr2CoPdO5", "space_group": "Cmc2_1", "property": "altermagnetism and spin splitting", "method": {"name": "r²SCAN+U (U = 2.3 eV on Co)", "program": "dft", "known_error": "Its classing of a given order agreed with a second analysis for all 137 antiferromagnets in our tests, so it is as sure as the calculated order and structure."}, "notes": ["These values belong to the calculated collinear order, which may well not be the real one, and another order would have others.", "The remaining notes are on the crystal's structure and ground state.", "In our tests on oxides, the gap in r²SCAN with a U missed measured ones by 0.5 eV on average, and was about as often too wide as too narrow.", "r²SCAN+U can choose the wrong magnetic order, or give one to a crystal that really has none."], "structure": {"cell": {"a": 3.278, "b": 14.107, "c": 10.098}, "sites": [["Sr", "4a", 0, 0.1084, 0], ["Sr", "4a", 0, 0.1309, 0.3896], ["Co", "4a", 0, 0.4683, 0.2247], ["Pd", "4a", 0, 0.2157, 0.6747], ["O", "4a", 0, 0.0722, 0.646], ["O", "4a", 0, 0.2791, 0.0493], ["O", "4a", 0, 0.3012, 0.299], ["O", "4a", 0, 0.3632, 0.6909], ["O", "4a", 0, 0.5002, 0.4056]], "relaxed_in": "r²SCAN+U (U = 2.3 eV on Co)", "starting_structure": "a calculated one from the Alexandria database"}, "values": {"is_altermagnet": false, "largest_spin_moment_within_a_sphere_μB": 2.39, "best_other_order_less_best_altermagnet_meV_per_magnetic_atom": -31}, "ground_state": {"method": "r²SCAN+U", "program": "dft", "energy_above_hull_meV_per_atom": 94, "magnetic_order": "antiferromagnetic"}, "notes_on_the_results": {"notes": ["In the calculated order, spins are opposed in all of the Co–Co pairs at 3.28 Å. The real crystal's pattern can be another.", "It isn't an altermagnet, since a translation takes one spin's atoms to the other's, which makes the two spins' bands the same at every k-point. Of the orders that were searched, the best altermagnet lies 31 meV per Co higher. That compares the best order of each sort on the structure and k-points of the search's rougher runs, and so leaves out what each gains by relaxing."]}}